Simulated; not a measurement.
{"formula": "Rb4NpI7", "space_group": "C2/m", "property": "electric field gradients and quadrupole couplings", "method": {"name": "r²SCAN+U (U = 1 eV on Np)", "program": "dft", "known_error": "In our tests on 74 crystals, none a known magnet or with a U, 83 quadrupole couplings lay typically 10% from the measured ones, but small ones can be far off, and in four salts with nearly degenerate d orbitals Fe's Mössbauer splittings were mostly 1.6 to 3 times too large."}, "notes": ["The gradients are for atoms at rest. Vzz is the tensor's principal value of largest size. A coupling is the size of eQVzz/h, for the isotope's tabulated quadrupole moment Q (Stone, IAEA, INDC(NDS)-0833, 2021). A site's number counts its element's sites in the structure's order.", "Spin–orbit coupling is left out, which can move the gradients at and beside Np and I. In our tests it moved some heavy elements' by next to nothing, and Bi's in Bi₂Se₃ by over half.", "The gradients are those of the magnetic state, whose order, uneven filling of the orbitals or slight distortion can give a site a gradient or an asymmetry that the structure's symmetry forbids. Where it makes a site's atoms differ, the largest is given. An NQR line leaves out the hyperfine field of that order, which would split it.", "The remaining notes are on the crystal's structure and ground state.", "The ground state's moments on neptunium are the spins alone, without the orbital moments that spin–orbit coupling brings. The real moments on neptunium, and their order, may be quite different, or they may vanish.", "r²SCAN+U can choose the wrong magnetic order, or give one to a crystal that really has none."], "caution": "Some of these results are doubtful; see the notes after them.", "values": {"sites": {"Rb1": {"Vzz_1e21_V_per_m2": 2.24, "asymmetry": 0.42, "isotope": "87Rb", "quadrupole_coupling_size_MHz": 7.24, "highest_NQR_line_MHz": 3.73}, "Rb2": {"Vzz_1e21_V_per_m2": 1.66, "asymmetry": 0.51, "isotope": "87Rb", "quadrupole_coupling_size_MHz": 5.35, "highest_NQR_line_MHz": 2.79}, "Np": {"Vzz_1e21_V_per_m2": null}, "I1": {"Vzz_1e21_V_per_m2": 18.4, "asymmetry": 0.55, "Vzz_axis": "along b (towards a neighbouring Np)", "isotope": "127I", "quadrupole_coupling_size_MHz": 306, "highest_NQR_line_MHz": 87.1}, "I2": {"Vzz_1e21_V_per_m2": 13.7, "asymmetry": 0.52, "Vzz_axis": "towards a neighbouring Np", "isotope": "127I", "quadrupole_coupling_size_MHz": 228, "highest_NQR_line_MHz": 65.2}, "I3": {"Vzz_1e21_V_per_m2": -10.4, "asymmetry": 0.83, "Vzz_axis": "at 86° to its shortest bond (to Np)", "isotope": "127I", "quadrupole_coupling_size_MHz": 172, "highest_NQR_line_MHz": 46.8}, "I4": {"Vzz_1e21_V_per_m2": 1.65, "asymmetry": 0.89, "Vzz_axis": "towards a neighbouring Rb", "isotope": "127I", "quadrupole_coupling_size_MHz": 27.4, "highest_NQR_line_MHz": 7.39}}}, "structure": {"cell": {"a": 18.424, "b": 6.192, "c": 12.374, "beta": 105.78}, "sites": [["Rb", "4i", 0.244, 0, 0.6661], ["Rb", "4i", 0.4861, 0, 0.2939], ["Np", "2a", 0, 0, 0], ["I", "2b", 0, 0.5, 0], ["I", "4i", 0.1181, 0, 0.8606], ["I", "4i", 0.1203, 0, 0.232], ["I", "4i", 0.3545, 0, 0.4603]], "relaxed_in": "r²SCAN+U (U = 1 eV on Np)", "starting_structure": "a calculated one from the Alexandria database"}, "ground_state": {"method": "r²SCAN+U", "program": "dft", "energy_above_hull_meV_per_atom": 61, "magnetic_order": "ferromagnetic", "kind_of_order_is_decided_in_this_method": false}, "notes_on_the_results": {"notes": ["In 10²¹ V/m², Vzz comes out as +16.4 (asymmetry 0.95) at Np. That isn't given as a value, since the f shell may be partly filled, and this calculation can't be relied on for which of its orbitals are filled.", "By Löwdin's projections, I1's p orbital along the axis of Vzz holds 1.66 electrons, and the two across it 1.85 each on average; I2's p orbital along the axis of Vzz holds 1.75 electrons, and the two across it 1.89 each on average; I3's p orbital along the axis of Vzz holds 1.89 electrons, and the two across it 1.81 each on average. These counts move charge from anions to cations, so they compare only between sites with like neighbours, and to about 0.03 electron. In our tests an imbalance of under 0.2 electron followed the gradient poorly.", "Where the asymmetry is near 1, Vzz's sign and axis say little.", "The remaining notes are on the crystal's structure and ground state.", "The magnetic order is undecided, since the lowest states are too close to rank with confidence.", "The electrons with a U may settle in several states, and this is the lowest that a search found in this cell."]}, "run_times": {"this_property": ["r²SCAN+U single point with electric field gradients (12 atoms, 72 k-points, spin-polarised): 62 s on 16 vCPUs (Intel Xeon).", "r²SCAN+U single point (12 atoms, 72 k-points, spin-polarised): 1.9 min on 16 vCPUs (Intel Xeon).", "Together these used 46 vCPU-minutes."]}}